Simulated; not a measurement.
{"pair": "V–Xe", "atomic_numbers": [23, 54], "series": ["Short-range repulsion between V and another atom", "Short-range repulsion between Xe and another atom"], "about": "The energy of two neutral atoms as they're pushed together, over that of the separate atoms in the same method. It sets how an ion scatters and slows in plasma etching, sputtering and implantation. Each value is that of the lowest electronic state found with the nuclei at rest. A real collision can be too fast to stay in that state, and can eject electrons, and in a solid the neighbours change the last few eV.", "method": "All-electron calculations in PySCF, spin-unrestricted, with scalar relativity (spin-free X2C), Gaussian nuclei, density fitting and no spin–orbit coupling. The basis is Dyall's uncontracted all-electron triple-zeta one, to which we added even-tempered diffuse functions, and d and f functions in its gaps. It has no counterpoise correction. Of the functionals, r²SCAN is the main one, and only ωB97M-V has a term for dispersion.", "search": "At each distance r²SCAN searched the spins and the numbers of filled σ, π, δ and φ orbitals, in the like double-zeta basis, with real orbitals and the symmetry C2v. It moved one electron at a time, tried the neighbouring distances' configurations and orbitals, and tried opposite spins on the two atoms. The other methods ranked up to twelve of its configurations within 2 eV of its lowest, in that basis. Its own lowest few and each of theirs were then run in the triple-zeta basis, where each method gives its lowest. They all start from r²SCAN's orbitals, so they can miss a state that it puts higher or lacks, as where Hartree–Fock would part the two spins further, or slide into another of the same symmetry. No solution's stability was tested, so one may be a saddle point, and too high. For each free atom, up to eight within 2 eV were run in every method. A d-block atom was also run from every high-spin filling of its s and d orbitals, and of their hybrids. Under about 100 eV, Hartree–Fock then made a like search of its own for the pair, and gives the lower of its two results. MP2 and CCSD(T) weren't run on that search's states.", "correlated_methods": "CCSD(T) is unrestricted MP2 in the triple-zeta basis, plus the difference between CCSD(T) and MP2 in the double-zeta one, without its highest empty orbitals. For the pair it's the lowest over the configurations that are lowest in r²SCAN, ωB97M-V or MP2. A run with an amplitude over 0.6 has broken down, and isn't counted, for the pair or for an atom. CCSD(T) also needs the same Hartree–Fock determinant in both bases. So under 100 eV it isn't given where a jump in the difference between their MP2 correlation energies suggests otherwise, as at about 0.2% of points. MP2 and CCSD(T) correlate the outer 31 of the 77 electrons, and are given only at distances where a gap still lies between those and the rest. In MP2 tests of four heavy pairs that freeze shallow shells, that raised the repulsion by up to 4% at 20 to 110 eV, and by up to 16% at a few eV.", "formulas": "ZBL, Kr–C and Molière aren't calculations of this pair. They're the general screened Coulomb formulas that simulators of sputtering and implantation use, with the last two on Firsov's screening length, as in SDTrimSP's manual (Mutzke et al., report IPP 2019-02).", "numerical_checks": "A sample of 89 pairs was searched again, about twice as widely. Atoms with open d shells are the hardest to search, and there is one such atom in 39 of those pairs, and two in 14. Of the sample's 1845 distances, the second search was over 0.05 eV lower at 5 (at worst by 0.08 eV, for Mg–La at 2.2 Å, or 4% of its energy of 2.11 eV), and the first at 4 (at worst by 0.12 eV, for Br–Zr at 2 Å, or 7.1% of its energy of -1.67 eV). At 24 test geometries of 12 pairs, a much finer grid, exact integrals on the same density, and dropping fewer nearly dependent functions each moved r²SCAN's repulsion by at most 0.004 eV, and at most 0.7%.", "lab_check": "This sort of pair hasn't been checked against measurements, which we have only for pairs of noble gases. Pairs of noble gases missed our check against 26 curves of 14 pairs, which were fitted to the scattering of fast beams between 1954 and 1974, and mostly come from one review (Leonas, Sov. Phys. Usp. 15, 266 (1973)). At the middles of those curves, from 0.4 to 78 eV, r²SCAN's closest approach is off by a mean 5.4% (the mark was 5%, the signed mean is +3.7% and the worst 13%), CCSD(T)'s by 5.4% and the ZBL formula's by 9.7%. In its changes between pairs, of a mean 0.61 Å, r²SCAN is off by 21% (the mark was a third), with the right sign in 219 of the 222 over 0.1 Å.", "doubts": ["CCSD(T) puts the free V atom's configuration that is lowest in r²SCAN 0.3 eV over another. So the two methods' curves end in unlike atoms, and r²SCAN's last few eV are less sure, as are the formulas' errors against them."], "free_atoms_in_r²SCAN": {"V": {"spin": 5, "highest_filled_level_eV": -2.8, "spin_in_other_methods": {"ωB97M-V": 3, "Hartree–Fock": 3, "CCSD(T)": 3}}, "Xe": {"spin": 0, "highest_filled_level_eV": -8.59}}, "energies_eV": [{"distance_Å": 0.3, "r²SCAN": 7899.1, "LDA": 7877.3, "PBE0": 7894.9, "ωB97M-V": 7899.3, "Hartree–Fock": 7912.8, "ZBL": 8025.4, "Kr–C": 7750.6, "Molière": 8127.6}, {"distance_Å": 0.35, "r²SCAN": 5343.4, "LDA": 5324.0, "PBE0": 5340.1, "ωB97M-V": 5344.0, "Hartree–Fock": 5356.8, "ZBL": 5405.6, "Kr–C": 5226.4, "Molière": 5719.4}, {"distance_Å": 0.4, "r²SCAN": 3766.3, "LDA": 3749.1, "PBE0": 3763.5, "ωB97M-V": 3767.1, "Hartree–Fock": 3779.8, "MP2": 3773.6, "CCSD(T)": 3774.3, "ZBL": 3766.7, "Kr–C": 3636.9, "Molière": 4153.2}, {"distance_Å": 0.45, "r²SCAN": 2736.7, "LDA": 2722.1, "PBE0": 2734.7, "ωB97M-V": 2737.9, "Hartree–Fock": 2750.0, "MP2": 2742.9, "CCSD(T)": 2744.3, "ZBL": 2697.1, "Kr–C": 2595.8, "Molière": 3084.4}, {"distance_Å": 0.5, "r²SCAN": 2005.0, "LDA": 1992.7, "PBE0": 2003.4, "ωB97M-V": 2006.3, "Hartree–Fock": 2017.0, "MP2": 2010.5, "CCSD(T)": 2011.7, "ZBL": 1974.7, "Kr–C": 1892.1, "Molière": 2329.0}, {"distance_Å": 0.6, "r²SCAN": 1096.6, "LDA": 1087.4, "PBE0": 1095.8, "ωB97M-V": 1098.2, "Hartree–Fock": 1107.4, "MP2": 1100.3, "CCSD(T)": 1101.9, "ZBL": 1115.0, "Kr–C": 1057.6, "Molière": 1375.2}, {"distance_Å": 0.7, "r²SCAN": 648.1, "LDA": 640.7, "PBE0": 648.0, "ωB97M-V": 649.9, "Hartree–Fock": 659.3, "MP2": 650.8, "CCSD(T)": 652.8, "ZBL": 663.5, "Kr–C": 623.0, "Molière": 838.5}, {"distance_Å": 0.8, "r²SCAN": 411.0, "LDA": 404.7, "PBE0": 411.1, "ωB97M-V": 412.6, "Hartree–Fock": 423.0, "MP2": 412.4, "CCSD(T)": 415.1, "ZBL": 410.4, "Kr–C": 381.5, "Molière": 522.7}, {"distance_Å": 0.9, "r²SCAN": 272.2, "LDA": 266.7, "PBE0": 272.3, "ωB97M-V": 273.4, "Hartree–Fock": 283.0, "MP2": 272.6, "CCSD(T)": 275.2, "ZBL": 261.7, "Kr–C": 240.5, "Molière": 331.1}, {"distance_Å": 1.0, "r²SCAN": 181.9, "LDA": 177.2, "PBE0": 182.0, "ωB97M-V": 183.0, "Hartree–Fock": 191.1, "MP2": 182.1, "CCSD(T)": 184.1, "ZBL": 171.1, "Kr–C": 155.0, "Molière": 212.5}, {"distance_Å": 1.1, "r²SCAN": 120.9, "LDA": 117.1, "PBE0": 121.2, "ωB97M-V": 121.8, "Hartree–Fock": 128.9, "MP2": 120.8, "CCSD(T)": 122.5, "ZBL": 114.2, "Kr–C": 101.6, "Molière": 137.7}, {"distance_Å": 1.2, "r²SCAN": 81.85, "LDA": 78.63, "PBE0": 81.89, "ωB97M-V": 82.52, "Hartree–Fock": 87.34, "MP2": 81.52, "CCSD(T)": 82.72, "ZBL": 77.75, "Kr–C": 67.42, "Molière": 89.99}, {"distance_Å": 1.3, "r²SCAN": 55.85, "LDA": 53.15, "PBE0": 55.86, "ωB97M-V": 56.37, "Hartree–Fock": 60.5, "MP2": 55.32, "CCSD(T)": 56.43, "ZBL": 53.83, "Kr–C": 45.2, "Molière": 59.23}, {"distance_Å": 1.4, "r²SCAN": 38.64, "LDA": 36.33, "PBE0": 38.66, "ωB97M-V": 39.15, "Hartree–Fock": 42.88, "MP2": 38.06, "CCSD(T)": 39.13, "ZBL": 37.87, "Kr–C": 30.54, "Molière": 39.21}, {"distance_Å": 1.5, "r²SCAN": 26.77, "LDA": 24.71, "PBE0": 26.85, "ωB97M-V": 27.35, "Hartree–Fock": 30.85, "MP2": 26.21, "CCSD(T)": 27.27, "ZBL": 27.02, "Kr–C": 20.78, "Molière": 26.09}, {"distance_Å": 1.6, "r²SCAN": 18.52, "LDA": 16.67, "PBE0": 18.62, "ωB97M-V": 19.09, "Hartree–Fock": 22.4, "MP2": 17.95, "CCSD(T)": 19.02, "ZBL": 19.54, "Kr–C": 14.21, "Molière": 17.44}, {"distance_Å": 1.8, "r²SCAN": 8.72, "LDA": 7.259, "PBE0": 8.829, "ωB97M-V": 9.112, "Hartree–Fock": 11.84, "MP2": 8.419, "CCSD(T)": 9.225, "ZBL": 10.58, "Kr–C": 6.733, "Molière": 7.88}, {"distance_Å": 2.0, "r²SCAN": 3.959, "LDA": 2.826, "PBE0": 4.063, "ωB97M-V": 4.27, "Hartree–Fock": 6.229, "MP2": 4.081, "CCSD(T)": 4.419, "ZBL": 5.959, "Kr–C": 3.234, "Molière": 3.605}, {"distance_Å": 2.2, "r²SCAN": 1.705, "LDA": 0.844, "PBE0": 1.795, "ωB97M-V": 1.962, "Hartree–Fock": 3.433, "MP2": 1.81, "CCSD(T)": 2.117, "ZBL": 3.463, "Kr–C": 1.57, "Molière": 1.666}, {"distance_Å": 2.4, "r²SCAN": 0.678, "LDA": 0.041, "PBE0": 0.754, "ωB97M-V": 0.918, "Hartree–Fock": 1.977, "MP2": 0.734, "CCSD(T)": 1.063, "ZBL": 2.062, "Kr–C": 0.769, "Molière": 0.776}, {"distance_Å": 2.6, "r²SCAN": 0.233, "LDA": -0.227, "PBE0": 0.299, "ωB97M-V": 0.473, "Hartree–Fock": 1.26, "MP2": 0.264, "CCSD(T)": 0.585, "ZBL": 1.251, "Kr–C": 0.379, "Molière": 0.364}, {"distance_Å": 2.8, "r²SCAN": 0.051, "LDA": -0.277, "PBE0": 0.109, "ωB97M-V": 0.284, "Hartree–Fock": 0.907, "MP2": 0.075, "CCSD(T)": 0.393, "ZBL": 0.77, "Kr–C": 0.188, "Molière": 0.172}, {"distance_Å": 3.0, "r²SCAN": -0.019, "LDA": -0.253, "PBE0": 0.033, "ωB97M-V": 0.195, "Hartree–Fock": 0.703, "MP2": 0.005, "CCSD(T)": 0.289, "ZBL": 0.479, "Kr–C": 0.094, "Molière": 0.082}], "closest_approach": {"about": "The turning point of a head-on collision with that energy in the centre-of-mass frame, by interpolating each method's energies.", "values": [{"energy_eV": 1, "distance_Å": {"r²SCAN": 2.318, "LDA": 2.176, "PBE0": 2.336, "ωB97M-V": 2.376, "Hartree–Fock": 2.734, "MP2": 2.334, "CCSD(T)": 2.419, "ZBL": 2.692, "Kr–C": 2.326, "Molière": 2.333}, "formulas'_errors_in_%_of_r²SCAN's_distance": {"ZBL": 16.1, "Kr–C": 0.3, "Molière": 0.7}, "of_the_methods_but_Hartree–Fock": {"spread_in_%_of_r²SCAN's_distance": 10.5, "against_ZBL": "all stop the atoms closer together"}}, {"energy_eV": 3, "distance_Å": {"r²SCAN": 2.067, "LDA": 1.988, "PBE0": 2.076, "ωB97M-V": 2.091, "Hartree–Fock": 2.247, "MP2": 2.078, "CCSD(T)": 2.104, "ZBL": 2.255, "Kr–C": 2.021, "Molière": 2.047}, "formulas'_errors_in_%_of_r²SCAN's_distance": {"ZBL": 9.0, "Kr–C": -2.3, "Molière": -1.0}, "of_the_methods_but_Hartree–Fock": {"spread_in_%_of_r²SCAN's_distance": 5.6, "against_ZBL": "all stop the atoms closer together"}}, {"energy_eV": 10, "distance_Å": {"r²SCAN": 1.764, "LDA": 1.725, "PBE0": 1.767, "ωB97M-V": 1.775, "Hartree–Fock": 1.852, "MP2": 1.754, "CCSD(T)": 1.778, "ZBL": 1.819, "Kr–C": 1.694, "Molière": 1.74}, "formulas'_errors_in_%_of_r²SCAN's_distance": {"ZBL": 3.1, "Kr–C": -4.0, "Molière": -1.4}, "of_the_methods_but_Hartree–Fock": {"spread_in_%_of_r²SCAN's_distance": 3.0, "against_ZBL": "all stop the atoms closer together"}}, {"energy_eV": 30, "distance_Å": {"r²SCAN": 1.469, "LDA": 1.45, "PBE0": 1.47, "ωB97M-V": 1.474, "Hartree–Fock": 1.509, "MP2": 1.464, "CCSD(T)": 1.474, "ZBL": 1.469, "Kr–C": 1.405, "Molière": 1.466}, "formulas'_errors_in_%_of_r²SCAN's_distance": {"ZBL": 0.0, "Kr–C": -4.4, "Molière": -0.2}, "of_the_methods_but_Hartree–Fock": {"spread_in_%_of_r²SCAN's_distance": 1.7, "against_ZBL": "they disagree on the sign"}}, {"energy_eV": 100, "distance_Å": {"r²SCAN": 1.148, "LDA": 1.139, "PBE0": 1.149, "ωB97M-V": 1.15, "Hartree–Fock": 1.165, "MP2": 1.148, "CCSD(T)": 1.151, "ZBL": 1.134, "Kr–C": 1.104, "Molière": 1.175}, "formulas'_errors_in_%_of_r²SCAN's_distance": {"ZBL": -1.2, "Kr–C": -3.9, "Molière": 2.3}, "of_the_methods_but_Hartree–Fock": {"spread_in_%_of_r²SCAN's_distance": 1.0, "against_ZBL": "all stop the atoms farther apart"}}, {"energy_eV": 300, "distance_Å": {"r²SCAN": 0.876, "LDA": 0.871, "PBE0": 0.876, "ωB97M-V": 0.877, "Hartree–Fock": 0.885, "MP2": 0.876, "CCSD(T)": 0.879, "ZBL": 0.869, "Kr–C": 0.851, "Molière": 0.922}, "formulas'_errors_in_%_of_r²SCAN's_distance": {"ZBL": -0.8, "Kr–C": -2.8, "Molière": 5.3}, "of_the_methods_but_Hartree–Fock": {"spread_in_%_of_r²SCAN's_distance": 0.8, "against_ZBL": "all stop the atoms farther apart"}}, {"energy_eV": 1000, "distance_Å": {"r²SCAN": 0.617, "LDA": 0.615, "PBE0": 0.616, "ωB97M-V": 0.617, "Hartree–Fock": 0.619, "MP2": 0.617, "CCSD(T)": 0.618, "ZBL": 0.62, "Kr–C": 0.61, "Molière": 0.664}, "formulas'_errors_in_%_of_r²SCAN's_distance": {"ZBL": 0.6, "Kr–C": -1.0, "Molière": 7.7}, "of_the_methods_but_Hartree–Fock": {"spread_in_%_of_r²SCAN's_distance": 0.4, "against_ZBL": "all stop the atoms closer together"}}, {"energy_eV": 3000, "distance_Å": {"r²SCAN": 0.4354, "LDA": 0.4346, "PBE0": 0.4353, "ωB97M-V": 0.4354, "Hartree–Fock": 0.4361, "MP2": 0.4358, "CCSD(T)": 0.4359, "ZBL": 0.4337, "Kr–C": 0.4281, "Molière": 0.4548}, "formulas'_errors_in_%_of_r²SCAN's_distance": {"ZBL": -0.4, "Kr–C": -1.7, "Molière": 4.5}, "of_the_methods_but_Hartree–Fock": {"spread_in_%_of_r²SCAN's_distance": 0.3, "against_ZBL": "all stop the atoms farther apart"}}]}, "momentum_transfer_cross_section": {"about": "The classical scattering integral of 1 − cos θ over the impact area, at that energy in the centre-of-mass frame, by our own quadrature. A calculated curve counts only where it's positive, so the pair's attraction is left out. The nuclear stopping is the energy that the moving atom loses to one at rest, integrated over the impact area, and so is that area times half its loss in a head-on collision. It's for the elements' mean masses, and leaves out electronic stopping.", "values": [{"energy_eV": 100, "area_Å²": {"r²SCAN": 4.84, "LDA": 4.77, "PBE0": 4.84, "ωB97M-V": 4.86, "MP2": 4.82, "CCSD(T)": 4.86, "ZBL": 4.72, "Kr–C": 4.44, "Molière": 4.96}, "formulas'_errors_in_%_of_r²SCAN's_area": {"ZBL": -2.5, "Kr–C": -8.3, "Molière": 2.5}, "nuclear_stopping": {"V on Xe": {"energy_in_the_laboratory_eV": 139, "eV_Å²": {"r²SCAN": 271.0, "ZBL": 264.0}}, "Xe on V": {"energy_in_the_laboratory_eV": 358, "eV_Å²": {"r²SCAN": 698.0, "ZBL": 680.0}}}}, {"energy_eV": 300, "area_Å²": {"r²SCAN": 2.93, "LDA": 2.9, "PBE0": 2.93, "ωB97M-V": 2.94, "MP2": 2.93, "CCSD(T)": 2.95, "ZBL": 2.85, "Kr–C": 2.73, "Molière": 3.16}, "formulas'_errors_in_%_of_r²SCAN's_area": {"ZBL": -3.0, "Kr–C": -7.0, "Molière": 7.7}, "nuclear_stopping": {"V on Xe": {"energy_in_the_laboratory_eV": 416, "eV_Å²": {"r²SCAN": 492.0, "ZBL": 477.0}}, "Xe on V": {"energy_in_the_laboratory_eV": 1073, "eV_Å²": {"r²SCAN": 1270.0, "ZBL": 1230.0}}}}, {"energy_eV": 1000, "area_Å²": {"r²SCAN": 1.5, "LDA": 1.49, "PBE0": 1.5, "ωB97M-V": 1.5, "MP2": 1.5, "CCSD(T)": 1.51, "ZBL": 1.51, "Kr–C": 1.46, "Molière": 1.73}, "formulas'_errors_in_%_of_r²SCAN's_area": {"ZBL": 0.5, "Kr–C": -2.8, "Molière": 15.3}, "nuclear_stopping": {"V on Xe": {"energy_in_the_laboratory_eV": 1388, "eV_Å²": {"r²SCAN": 838.0, "ZBL": 843.0}}, "Xe on V": {"energy_in_the_laboratory_eV": 3577, "eV_Å²": {"r²SCAN": 2160.0, "ZBL": 2170.0}}}}, {"energy_eV": 3000, "area_Å²": {"r²SCAN": 0.773, "LDA": 0.77, "PBE0": 0.772, "ωB97M-V": 0.773, "MP2": 0.774, "CCSD(T)": 0.775, "ZBL": 0.77, "Kr–C": 0.749, "Molière": 0.871}, "formulas'_errors_in_%_of_r²SCAN's_area": {"ZBL": -0.3, "Kr–C": -3.1, "Molière": 12.7}, "nuclear_stopping": {"V on Xe": {"energy_in_the_laboratory_eV": 4164, "eV_Å²": {"r²SCAN": 1300.0, "ZBL": 1290.0}}, "Xe on V": {"energy_in_the_laboratory_eV": 10732, "eV_Å²": {"r²SCAN": 3340.0, "ZBL": 3330.0}}}}]}, "electronic_states": {"about": "In r²SCAN. The screening is the energy as a share of the bare nuclei's repulsion. The spin is the excess of electrons with one spin over those with the other, or 2S. Where S² is well over S(S + 1), the determinant mixes several spin states, and its spin needn't be the true ground state's. Other methods' spins are given where their lowest configuration's differs. A dipole is positive if the second atom's end is. The next configuration's energy is over the lowest's, and is given only where one that was run lies within 1 eV. It has to differ in its numbers of σ, π, δ or φ electrons, or of doubly filled orbitals.", "values": [{"distance_Å": 0.3, "screening": 0.133, "electrons": "30 σ, 32 π, 12 δ, 3 φ", "spin": 1, "S²": 0.75, "highest_filled_level_eV": -6.01, "dipole_D": 2.02, "starts_tried": 11}, {"distance_Å": 0.35, "screening": 0.105, "electrons": "30 σ, 32 π, 12 δ, 3 φ", "spin": 1, "S²": 0.76, "highest_filled_level_eV": -3.29, "dipole_D": 1.43, "spin_in_other_methods": {"Hartree–Fock": 3}, "next_configuration_eV": 0.42, "starts_tried": 18}, {"distance_Å": 0.4, "screening": 0.0842, "electrons": "31 σ, 32 π, 12 δ, 2 φ", "spin": 3, "S²": 3.75, "highest_filled_level_eV": -4.85, "dipole_D": -1.63, "starts_tried": 20}, {"distance_Å": 0.45, "screening": 0.0689, "electrons": "31 σ, 34 π, 12 δ", "spin": 3, "S²": 3.76, "highest_filled_level_eV": -5.77, "dipole_D": -2.13, "starts_tried": 17}, {"distance_Å": 0.5, "screening": 0.0561, "electrons": "31 σ, 34 π, 12 δ", "spin": 3, "S²": 3.76, "highest_filled_level_eV": -5.02, "dipole_D": -1.6, "starts_tried": 14}, {"distance_Å": 0.6, "screening": 0.0368, "electrons": "31 σ, 34 π, 12 δ", "spin": 3, "S²": 3.76, "highest_filled_level_eV": -4.3, "dipole_D": -1.41, "starts_tried": 11}, {"distance_Å": 0.7, "screening": 0.0254, "electrons": "31 σ, 34 π, 12 δ", "spin": 3, "S²": 3.76, "highest_filled_level_eV": -3.95, "dipole_D": -0.17, "spin_in_other_methods": {"LDA": 1}, "next_configuration_eV": 0.15, "starts_tried": 13}, {"distance_Å": 0.8, "screening": 0.0184, "electrons": "30 σ, 35 π, 12 δ", "spin": 1, "S²": 0.75, "highest_filled_level_eV": -3.82, "dipole_D": -2.14, "spin_in_other_methods": {"Hartree–Fock": 3}, "starts_tried": 9}, {"distance_Å": 0.9, "screening": 0.0137, "electrons": "30 σ, 35 π, 12 δ", "spin": 1, "S²": 0.75, "highest_filled_level_eV": -4.04, "dipole_D": -0.53, "spin_in_other_methods": {"Hartree–Fock": 3}, "starts_tried": 15}, {"distance_Å": 1.0, "screening": 0.0102, "electrons": "31 σ, 34 π, 12 δ", "spin": 3, "S²": 3.76, "highest_filled_level_eV": -4.58, "dipole_D": 0.66, "next_configuration_eV": 0.71, "starts_tried": 19}, {"distance_Å": 1.1, "screening": 0.00744, "electrons": "32 σ, 34 π, 11 δ", "spin": 3, "S²": 3.76, "highest_filled_level_eV": -4.38, "dipole_D": 0.56, "next_configuration_eV": 0.88, "starts_tried": 22}, {"distance_Å": 1.2, "screening": 0.00549, "electrons": "33 σ, 34 π, 10 δ", "spin": 5, "S²": 8.77, "highest_filled_level_eV": -4.13, "dipole_D": 0.46, "next_configuration_eV": 0.27, "starts_tried": 22}, {"distance_Å": 1.3, "screening": 0.00406, "electrons": "33 σ, 34 π, 10 δ", "spin": 5, "S²": 8.77, "highest_filled_level_eV": -4.69, "dipole_D": -0.6, "starts_tried": 18}, {"distance_Å": 1.4, "screening": 0.00302, "electrons": "33 σ, 34 π, 10 δ", "spin": 5, "S²": 8.78, "highest_filled_level_eV": -4.26, "dipole_D": -1.24, "next_configuration_eV": 0.88, "starts_tried": 17}, {"distance_Å": 1.5, "screening": 0.00225, "electrons": "33 σ, 34 π, 10 δ", "spin": 5, "S²": 8.78, "highest_filled_level_eV": -3.85, "dipole_D": -1.26, "next_configuration_eV": 0.64, "starts_tried": 17}, {"distance_Å": 1.6, "screening": 0.00166, "electrons": "33 σ, 34 π, 10 δ", "spin": 5, "S²": 8.77, "highest_filled_level_eV": -3.55, "dipole_D": -1.07, "spin_in_other_methods": {"ωB97M-V": 3}, "next_configuration_eV": 0.5, "starts_tried": 17}, {"distance_Å": 1.8, "screening": 0.000878, "electrons": "33 σ, 34 π, 10 δ", "spin": 5, "S²": 8.76, "highest_filled_level_eV": -3.0, "dipole_D": -0.48, "spin_in_other_methods": {"ωB97M-V": 3}, "next_configuration_eV": 0.44, "starts_tried": 16}, {"distance_Å": 2.0, "screening": 0.000443, "electrons": "33 σ, 34 π, 10 δ", "spin": 5, "S²": 8.76, "highest_filled_level_eV": -2.75, "dipole_D": 0.33, "spin_in_other_methods": {"ωB97M-V": 3, "CCSD(T)": 3}, "next_configuration_eV": 0.5, "starts_tried": 16}, {"distance_Å": 2.2, "screening": 0.00021, "electrons": "33 σ, 34 π, 10 δ", "spin": 5, "S²": 8.76, "highest_filled_level_eV": -2.66, "dipole_D": 1.17, "spin_in_other_methods": {"ωB97M-V": 3, "CCSD(T)": 3}, "next_configuration_eV": 0.45, "starts_tried": 17}, {"distance_Å": 2.4, "screening": 9.1e-05, "electrons": "33 σ, 34 π, 10 δ", "spin": 5, "S²": 8.75, "highest_filled_level_eV": -2.64, "dipole_D": 1.78, "spin_in_other_methods": {"ωB97M-V": 3}, "next_configuration_eV": 0.3, "starts_tried": 21}, {"distance_Å": 2.6, "screening": 3.39e-05, "electrons": "33 σ, 34 π, 10 δ", "spin": 5, "S²": 8.75, "highest_filled_level_eV": -2.65, "dipole_D": 2.04, "spin_in_other_methods": {"ωB97M-V": 3}, "next_configuration_eV": 0.21, "starts_tried": 20}, {"distance_Å": 2.8, "screening": 7.94e-06, "electrons": "33 σ, 34 π, 10 δ", "spin": 5, "S²": 8.75, "highest_filled_level_eV": -2.67, "dipole_D": 1.99, "next_configuration_eV": 0.15, "starts_tried": 20}, {"distance_Å": 3.0, "screening": -3.14e-06, "electrons": "33 σ, 34 π, 10 δ", "spin": 5, "S²": 8.75, "highest_filled_level_eV": -2.69, "dipole_D": 1.76, "spin_in_other_methods": {"ωB97M-V": 3, "Hartree–Fock": 3, "CCSD(T)": 3}, "next_configuration_eV": 0.11, "starts_tried": 20}]}, "convergence_with_the_basis": [{"distance_Å": 0.45, "r²SCAN_eV": {"double_zeta": 2783.2, "triple_zeta": 2736.7, "quadruple_zeta": 2729.2}, "triple_over_quadruple_in_%": 0.3}, {"distance_Å": 0.9, "r²SCAN_eV": {"double_zeta": 278.5, "triple_zeta": 272.2, "quadruple_zeta": 271.3}, "triple_over_quadruple_in_%": 0.3}, {"distance_Å": 1.5, "r²SCAN_eV": {"double_zeta": 27.09, "triple_zeta": 26.77, "quadruple_zeta": 26.69}, "triple_over_quadruple_in_%": 0.3}, {"distance_Å": 2.0, "r²SCAN_eV": {"double_zeta": 3.94, "triple_zeta": 3.959, "quadruple_zeta": 3.931}, "triple_over_quadruple_in_%": 0.7}], "against_VASP": {"about": "How close VASP's PAW files can come. These are other runs than those above: r²SCAN without spin and with Fermi smearing of 0.3 eV, for the pair and its atoms, so that both codes treat spin and occupations alike. The values are free energies. VASP had its PBE-made files, a cubic box of 11 Å and the stated cutoff. Its error is against PySCF with all electrons, and includes those of its frozen cores, its overlapping spheres, its cutoff and its box, and that of PySCF's basis. The box's reached 3.5% in tests with Cs, at 3 eV. VASP's error is given as a percentage only where the all-electron repulsion is over 3 eV. A null is a run that didn't converge or finish, as VASP's may not where its spheres overlap far.", "values": [{"distance_Å": 1.0, "all_electrons_eV": 179.8, "VASP_eV": {"V and Xe at 400 eV": 143.7, "V_pv and Xe at 400 eV": 222.2, "V_sv_GW and Xe_sv_GW at 900 eV": 192.7}, "error_in_%": {"V and Xe at 400 eV": -20.1, "V_pv and Xe at 400 eV": 23.6, "V_sv_GW and Xe_sv_GW at 900 eV": 7.1}}, {"distance_Å": 1.1, "all_electrons_eV": 119.0, "VASP_eV": {"V and Xe at 400 eV": 107.1, "V_pv and Xe at 400 eV": 149.8, "V_sv_GW and Xe_sv_GW at 900 eV": 124.8}, "error_in_%": {"V and Xe at 400 eV": -10.0, "V_pv and Xe at 400 eV": 25.9, "V_sv_GW and Xe_sv_GW at 900 eV": 4.8}}, {"distance_Å": 1.2, "all_electrons_eV": 80.31, "VASP_eV": {"V and Xe at 400 eV": 80.07, "V_pv and Xe at 400 eV": 101.4, "V_sv_GW and Xe_sv_GW at 900 eV": 84.35}, "error_in_%": {"V and Xe at 400 eV": -0.3, "V_pv and Xe at 400 eV": 26.2, "V_sv_GW and Xe_sv_GW at 900 eV": 5.0}}, {"distance_Å": 1.3, "all_electrons_eV": 55.37, "VASP_eV": {"V and Xe at 400 eV": 58.76, "V_pv and Xe at 400 eV": 68.39, "V_sv_GW and Xe_sv_GW at 900 eV": 57.33}, "error_in_%": {"V and Xe at 400 eV": 6.1, "V_pv and Xe at 400 eV": 23.5, "V_sv_GW and Xe_sv_GW at 900 eV": 3.5}}, {"distance_Å": 1.4, "all_electrons_eV": 37.6, "VASP_eV": {"V and Xe at 400 eV": 42.03, "V_pv and Xe at 400 eV": 45.94, "V_sv_GW and Xe_sv_GW at 900 eV": 38.45}, "error_in_%": {"V and Xe at 400 eV": 11.8, "V_pv and Xe at 400 eV": 22.2, "V_sv_GW and Xe_sv_GW at 900 eV": 2.3}}, {"distance_Å": 1.5, "all_electrons_eV": 25.51, "VASP_eV": {"V and Xe at 400 eV": 29.45, "V_pv and Xe at 400 eV": 30.75, "V_sv_GW and Xe_sv_GW at 900 eV": 25.77}, "error_in_%": {"V and Xe at 400 eV": 15.5, "V_pv and Xe at 400 eV": 20.6, "V_sv_GW and Xe_sv_GW at 900 eV": 1.0}}, {"distance_Å": 1.6, "all_electrons_eV": 17.27, "VASP_eV": {"V and Xe at 400 eV": 20.22, "V_pv and Xe at 400 eV": 20.51, "V_sv_GW and Xe_sv_GW at 900 eV": 17.32}, "error_in_%": {"V and Xe at 400 eV": 17.1, "V_pv and Xe at 400 eV": 18.8, "V_sv_GW and Xe_sv_GW at 900 eV": 0.3}}, {"distance_Å": 1.8, "all_electrons_eV": 7.756, "VASP_eV": {"V and Xe at 400 eV": 9.069, "V_pv and Xe at 400 eV": 9.043, "V_sv_GW and Xe_sv_GW at 900 eV": 7.718}, "error_in_%": {"V and Xe at 400 eV": 16.9, "V_pv and Xe at 400 eV": 16.6, "V_sv_GW and Xe_sv_GW at 900 eV": -0.5}}, {"distance_Å": 2.0, "all_electrons_eV": 3.32, "VASP_eV": {"V and Xe at 400 eV": 3.851, "V_pv and Xe at 400 eV": 3.86, "V_sv_GW and Xe_sv_GW at 900 eV": 3.289}, "error_in_%": {"V and Xe at 400 eV": 16.0, "V_pv and Xe at 400 eV": 16.3, "V_sv_GW and Xe_sv_GW at 900 eV": -0.9}}, {"distance_Å": 2.2, "all_electrons_eV": 1.331, "VASP_eV": {"V and Xe at 400 eV": 1.535, "V_pv and Xe at 400 eV": 1.573, "V_sv_GW and Xe_sv_GW at 900 eV": 1.31}}]}, "run_times": ["a free atom's levels in PySCF, in r²SCAN and then Hartree–Fock, to choose its frozen core, 2 runs (1 atoms): 4 to 5 s each on 16 vCPUs (AMD EPYC).", "all-electron runs of a free atom in PySCF: a search of its configurations in r²SCAN, and then LDA, PBE0, ωB97M-V, Hartree–Fock, MP2 and CCSD(T), 2 runs (1 atoms): 33 to 179 s each on 16 vCPUs (AMD EPYC).", "all-electron runs of the pair at each distance in PySCF: a search of its configurations in r²SCAN, and then LDA, PBE0, ωB97M-V, Hartree–Fock, MP2 and CCSD(T) (2 atoms): 5,133 s on 32 vCPUs (AMD EPYC).", "a search of the pair's configurations, in all-electron Hartree–Fock in PySCF (2 atoms): 4,702 s on 16 vCPUs (Intel Xeon).", "all-electron runs of a free atom in PySCF, from each high-spin filling of its s and d orbitals: r²SCAN, LDA, PBE0, ωB97M-V, Hartree–Fock, MP2 and CCSD(T) (1 atoms): 87 s on 16 vCPUs (Intel Xeon).", "all-electron r²SCAN single points without spin in PySCF, of the pair and its atoms (2 atoms): 172 s on 16 vCPUs (Intel Xeon)."]}